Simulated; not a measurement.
{"film": "amorphous In–Ga–Zn oxide (In:Ga:Zn = 2:1:3)", "defect": "one added H", "method": "Plane-wave PAW DFT in VASP 6.6.1, with the potentials In_d, Ga_d_GW, Zn, O and H, at 450 eV, in a periodic amorphous cell of about 72 metal atoms, made self-consistent at the one k-point (¼, ¼, ¼). Each run begins with a rough one in PBEsol, which in a charged cell gives a BRMIX warning, as it starts from neutral atoms. Every run is a single point at a structure that r²SCAN relaxed in our DFT code, in a cell that a learned potential had quenched. A defect's structure is a minimum from a search about one site. It needn't be the lowest there, nor its charge the stable one. The cell has one defect for about 100 O, and a uniform background cancels any charge. Its O are matched to the perfect film's by the least movement, which also names any vacant site, and a distance from the defect is from the nearest of that site and its H. r²SCAN and LAK are meta-GGAs, and HSE06 is a screened hybrid. A quadrupole coupling, as NMR sees it, is C_Q = eQV_zz/h, where V_zz is the largest principal value in size of the electric field gradient at the nucleus, with the atoms at rest and no spin. η is that tensor's asymmetry, from 0 to 1, and near 1 the sign of C_Q means little. Q is 2.85783 for ²H, −25.58 for ¹⁷O, 772 for ¹¹⁵In, 107 for ⁷¹Ga and 122 for ⁶⁷Zn, in mb (Pyykkö, Mol. Phys. 116, 1328, 2018), the last good to 8%. The cores are frozen, so their polarisation is left out. The atoms described are any H, any hydroxyl's O, the nearest metal to any H on metal and, where electrons are trapped, the nearby metal or pair of metals whose spheres gain most s electrons in r²SCAN. Beside an H, those must also match the metals that hold the electrons in our DFT code. If that leaves no O or no metal, the most changed one is added, which is that within 4 Å whose 1s level the defect moves most, up or down. In, Ga and Zn count as bonded to O within 2.65, 2.35 and 2.5 Å, and to H within 2.45, 2.2 and 2.25, and H to O within 1.3.", "film's_making": "The film is modelled by 7 cubic, periodic and stoichiometric cells of 162 atoms, with no surface and no hydrogen of their own. A learned potential cooled each from a melt, at 10 K/ps from 1,900 to 700 K, at no pressure. 3 more of this film's cells were dropped for beginning to crystallise. r²SCAN relaxed the cells to zero pressure, though a cube keeps a shear stress of about 1 GPa, and aged them: it put a vacancy (neutral, and +2) or a proton at each O, or a hydride beside each metal atom, relaxed, undid that and relaxed again, and kept any form that was over 0.04 eV lower with no O–O or metal–metal bond. A wider search can still find lower ones. A sputtered or ALD film isn't made so, and its structure may differ.", "known_errors": "Against PySCF's r²SCAN with all electrons in 11 small molecules, the gradients at In, Ga and Zn were on average 10 to 12% too small with the usual potentials, and 2 to 4% with semicore ones, which free the next s and p shells. With either they were about 4% too small at O, and 3% too large at H. In four cells of amorphous InGaZnO₄, semicore potentials raised In's by 10%, Ga's by 9% and Zn's by 4%. No value here is corrected for that. In five defects' cells with the usual potentials, a cutoff of 600 eV or four k-points moved an element's in r²SCAN by under 1% on average. No larger cell was tried, and no second code has repeated a film.", "lab_check": "Against seven measured couplings of Zn, Ga and O in crystalline oxides and hydroxides, r²SCAN's median miss was 20%, which misses our bar of 15%, LAK's 20% and HSE06's 18%. r²SCAN's were 20 to 26% too small at three Ga, 43% at the one Zn, and up to 17% too large at three O. With semicore potentials, which we tried afterwards, its median miss was 18%. We found none at In or H, or in a film.", "series": "Quadrupole couplings: added H atoms in amorphous In–Ga–Zn oxide (In:Ga:Zn = 2:1:3)", "cell": {"name": "cell 3, site 151", "atoms_with_no_defect": "In24 Ga12 Zn36 O90", "side_Å": 12.69, "film's_density_g/cm³": 6.06}, "charge": "−1", "hydrogen_is": "H on metal", "atoms_within_4_Å_of_the_defect_or_described_below,_by_their_numbers_in_this_cell,_xyz_in_Å": "H 162: 0.00 0.00 0.00; Zn 68: 1.46 0.42 -0.53; In 21: -0.95 -0.44 1.53; O 78: -1.21 -0.23 -2.05; O 120: 1.13 -1.25 2.06; O 76: 1.04 2.15 -1.38; O 110: -2.10 -2.07 0.42; O 77: -0.62 1.35 2.61; O 151: -2.87 0.54 0.72; In 1: -0.68 1.67 -2.47; O 125: 2.36 -0.54 -2.03; O 111: 3.13 0.64 0.54; In 16: -3.04 -0.74 -1.10; Zn 67: 0.90 3.40 0.15; Zn 39: 2.87 -0.30 2.23; In 0: 1.45 -3.22 1.44; O 153: -1.59 -1.49 3.22; In 12: -2.80 2.64 0.65; Zn 59: -1.01 -1.47 -3.48; O 141: -2.37 2.63 -1.67", "about_this_form": ["This form came from a search for H on metal, which usually isn't the lowest at this charge: in r²SCAN a hydroxyl beside a metal–metal bond is often lower."], "nuclei": [{"nucleus": "²H of atom 162", "is": "an H on metal", "neighbours_(and_how_many_O_each_metal_has)": "Zn at 1.61 Å (3 O), In at 1.85 Å (5 O); nearest O at 2.39 and 2.66 Å", "C_Q_MHz": {"r²SCAN": 0.089, "LAK": 0.091, "HSE06": 0.091}, "η": {"r²SCAN": 0.1, "LAK": 0.11, "HSE06": 0.09}}, {"nucleus": "¹⁷O of atom 120", "is": "the most changed O within 4 Å", "neighbours_(and_how_many_O_each_metal_has)": "Zn at 1.98 Å (4 O), In at 2.08 Å (5 O), Zn at 2.28 Å (5 O), In at 2.30 Å (5 O)", "from_the_defect_Å": 2.66, "in_the_perfect_film": "Zn at 1.95 Å (4 O), In at 2.11 Å (5 O), In at 2.12 Å (5 O)", "moved_from_there_Å": 1.06, "in_the_perfect_film_in_r²SCAN": {"C_Q_MHz": 4.8, "η": 0.62}, "C_Q_MHz": {"r²SCAN": 4.1, "LAK": 3.92, "HSE06": 4.22}, "η": {"r²SCAN": 0.12, "LAK": 0.12, "HSE06": 0.15}}, {"nucleus": "⁶⁷Zn of atom 68", "is": "the nearest metal to an H on metal", "neighbours": "O at 1.98, 1.99 and 2.00 Å; H at 1.61 Å; nearest metal Zn at 2.71 Å", "from_the_defect_Å": 1.61, "in_the_perfect_film": "O at 1.94, 1.95, 2.01 and 2.14 Å; nearest metal Zn at 2.74 Å", "moved_from_there_Å": 0.31, "in_the_perfect_film_in_r²SCAN": {"C_Q_MHz": -20.9, "η": 0.85}, "C_Q_MHz": {"r²SCAN": -11.9, "LAK": -12.3, "HSE06": -12.4}, "η": {"r²SCAN": 0.64, "LAK": 0.63, "HSE06": 0.63}}], "other_atoms_within_4_Å": {"columns": "the atom (and its neighbours), its distance from the defect in Å, C_Q in MHz in the perfect film in r²SCAN, the same here in r²SCAN, LAK and HSE06, and η here in r²SCAN", "rows": ["In 21 (5 O and 1 H, was 5 O) 1.85 69 -190 -191 -200 0.84", "O 78 (In2Zn) 2.39 2.51 4.79 4.52 5.01 0.59", "O 76 (InZn3, was InZn2) 2.76 3.55 -3.18 -3.04 -3.36 0.25", "O 110 (In3Ga) 2.98 3.53 3.34 3.21 3.36 0.57", "O 77 (In2Zn) 3.01 4.93 4.71 4.40 4.92 0.42", "O 151 (In3Ga, was In3) 3.01 2.31 -1.89 -1.71 -2.08 0.18", "In 1 (4 O) 3.06 -153 -129 -127 -136 0.88", "O 125 (In2Zn2) 3.16 3.20 3.02 2.81 3.20 0.46", "O 111 (Zn4) 3.24 2.38 -1.15 -0.99 -1.23 0.88", "In 16 (6 O) 3.31 196 222 221 234 0.35", "Zn 67 (4 O) 3.52 18.2 20.9 21.5 21.3 0.29", "Zn 39 (4 O, was 3 O) 3.64 46.0 30.6 31.2 30.9 0.41", "In 0 (5 O) 3.81 -177 207 205 219 0.46", "O 153 (InZn2) 3.89 3.76 3.75 3.42 3.95 0.64", "In 12 (6 O) 3.91 190 -189 -187 -200 0.96", "Zn 59 (4 O) 3.91 19.2 22.1 22.5 22.4 0.30", "O 141 (In3Zn) 3.91 2.19 2.30 2.16 2.40 0.17"]}, "run_times": ["r²SCAN ground state, with core levels and field gradients, in VASP, 2 runs (162 to 163 atoms): 636 to 637 s each on 16 vCPUs (AMD EPYC, Intel Xeon).", "LAK ground state, with core levels and field gradients, in VASP (163 atoms): 529 s on 16 vCPUs (AMD EPYC).", "HSE06 ground state, with core levels and field gradients, in VASP (163 atoms): 3,788 s on 16 vCPUs (AMD EPYC)."]}